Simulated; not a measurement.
{"material": "P6₃/mmc Ru(0001) on Fm-3m LaMg₃(111)", "family": "joints between two conductors", "design": {"substrate": "LaMg3", "film": "Ru", "fit": 1}, "method": "One abrupt interface between two stoichiometric slabs in vacuum, at 0 K, with the film strained to the substrate. Indices are on the axes of each space group's standard setting. Each crystal was relaxed beforehand in r²SCAN+rVV10 in VASP. The learned potential PET-MAD ranked its faces and endings, and with D3 chose the arrangement, and but for magnetic metals and some other magnets set the film's thinning and inner displacements and each slab's far face, which DFT holds as they are. r²SCAN+rVV10 in our DFT code (PAW, 480 eV, dipole correction) relaxed up to 6 Å on each side of the interface, and the same atoms of each slab alone, for up to three pairs of endings. The values are those of the pair with the highest work of separation less the cost of its two cuts, which is the potential's less what the bare slabs gain in DFT.", "check_against_measurements": {"summary": "The works were compared with published values for 30 pairs. The 6 pairs of solid elements, whose values rest on estimated surface energies, were 0.27 J/m² off (root mean square), but the 24 of a metal on a carbide, nitride or boride, mostly measured as liquid drops and then raised by 28% (the median by which the solid metals' calculated surface energies exceed their liquids' measured surface tensions), were 1.3 J/m² too high on average, and their differences hardly beat predicting none (1.15 against 1.26 J/m²). The work functions of 41 faces, nearly all of elements, were 0.31 eV off, and 0.11 eV too low on average. Works between other compounds, and the distance, are unchecked. About a fifth of the library was added after this comparison: most of its magnets, ordered alloys and semimetals, every crystal of over 24 atoms, and those with Pr, Nd or a noble gas.", "properties": {"work of separation": {"bar": "missed, with an error in a change of 1.18 J/m², against a bar of 0.45 and 1.44 for predicting no change", "least_change_taken_as_resolved": "1.45 J/m²"}, "contact potential": {"bar": "missed, with an error in a change of 0.41 eV, against a bar of 0.30 and 0.82 for predicting no change", "least_change_taken_as_resolved": "0.45 eV"}}}, "warnings": ["Nothing tests how far the two crystals would react in time, or whether this interface could be grown. Other faces, endings or oxygen contents can give very different values."], "substrate": {"formula": "LaMg3", "space_group": "Fm-3m", "lattice_lengths_A": [7.47, 7.47, 7.47], "face": "(111)", "cells_in_the_ending": 1, "outer_planes_before_relaxing": "Mg, La at 1.1 Å, Mg at 2.2 Å", "on_the_relaxed_bare_face": "each element's outermost atom lies at a depth of 0.0 Å for Mg and 1.0 Å for La", "bare_work_function_eV": 3.74}, "film": {"formula": "Ru", "space_group": "P6_3/mmc", "lattice_lengths_A": [2.699, 2.699, 4.267], "face": "(0001)", "cells_in_the_ending": 1, "outer_planes_before_relaxing": "Ru, Ru at 2.1 Å", "note": "The lattice lengths are the unstrained crystal's, and the bare levels the strained film's.", "bare_work_function_eV": 5.21}, "fit": "4 cells of Ru(0001) on 1 of LaMg₃(111), with [1-210] along [10-1], in 24.2 Å² and 36 atoms; the film is strained by −2.2% and −2.2% in the plane and +1.1% along its normal", "values": {"work_of_separation_J_per_m2": 3.17, "shortest_distance_across_A": 2.68, "contact_potential_eV": 1.48}, "standard_errors": {}, "definitions": {"work_of_separation_J_per_m2": "The energy to part the interface into two relaxed slabs, with the film still strained.", "shortest_distance_across_A": "The shortest distance between an atom of the substrate and one of the film.", "contact_potential_eV": "The film's work function less the substrate's, on the bare faces that join."}, "search": ["the learned potential PET-MAD, with D3's dispersion, relaxed 48 placings of 3 pairs of endings, and has a work of separation of 3.31 J/m² for this one", "LaMg₃ ends, before relaxing and in one cell of its face, in Mg, La at 1.1 Å, Mg at 2.2 Å", "Ru ends, before relaxing and in one cell of its face, in Ru, Ru at 2.1 Å"], "other_endings": ["in the same DFT with LaMg₃ ending in La, Mg at 1.1 Å, Mg at 2.2 Å, which ranks 0.27 J/m² behind: contact potential +2.80 eV and work of separation 2.87 J/m², with a bare work function of 2.41 eV for LaMg₃ and Ru–La nearest across (its joined cell's furthest atom, of Mg, moved 0.43 Å)", "in the same DFT with LaMg₃ ending in Mg, Mg at 1.1 Å, Mg at 2.2 Å, which ranks 0.64 J/m² behind: contact potential +2.39 eV and work of separation 2.50 J/m², with a bare work function of 2.83 eV for LaMg₃ and Ru–Mg nearest across (its joined cell's furthest atom, of Mg, moved 1.63 Å; less sure, for a rearranged joined cell)"], "bonding": "shortest distance across 2.68 Å (Ru–Mg, the film's atom first); contacts within 1.17 times their covalent radii and 0.7 Å of both atoms' shortest: Ru–Mg 12.4 per nm² at 2.68 Å, Ru–La 12.4 per nm² at 3.00–3.01 Å", "structure": {"cell_A": [[5.282, 0.0, 0.0], [-2.641, 4.574, 0.0], [0.0, 0.0, 38.4]], "symbols": "Mg Mg La Mg Mg Mg La Mg Mg Mg La Mg Ru Ru Ru Ru Ru Ru Ru Ru Ru Ru Ru Ru Ru Ru Ru Ru Ru Ru Ru Ru Ru Ru Ru Ru", "substrate_atoms": 12, "positions_from_the_learned_potential_A": [[0.0, 3.06, 7.31], [0.0, 0.01, 7.88], [2.64, 1.53, 9.05], [0.0, 3.06, 10.27], [0.0, 0.0, 11.24], [2.64, 1.52, 12.33], [0.0, 3.05, 13.41], [-2.64, 4.57, 14.49], [2.64, 1.52, 15.39], [-0.0, 3.05, 16.79], [-0.0, 0.01, 17.84], [2.64, 1.53, 18.31], [3.94, 2.3, 31.09], [3.94, 0.78, 29.01], [3.94, 2.3, 26.84], [3.94, 0.78, 24.69], [-1.32, 2.32, 22.55], [3.96, 0.76, 20.47], [2.62, 0.02, 31.09], [-0.02, 3.07, 29.01], [2.62, 0.02, 26.84], [-0.02, 3.06, 24.7], [-0.02, 4.56, 22.56], [-0.02, 3.06, 19.71], [1.3, 2.3, 31.09], [1.3, 0.78, 29.01], [1.3, 2.3, 26.84], [1.31, 0.78, 24.7], [1.28, 2.32, 22.56], [1.28, 0.77, 20.47], [5.27, 0.02, 31.09], [2.62, 3.07, 29.01], [5.26, 0.02, 26.84], [2.62, 3.06, 24.7], [5.26, 0.02, 22.57], [2.62, 3.09, 20.47]], "relaxed_positions_A": [[0.0, 3.06, 7.31], [0.0, 0.01, 7.88], [2.64, 1.53, 9.05], [0.0, 3.06, 10.27], [0.0, 0.0, 11.24], [2.64, 1.52, 12.33], [0.0, 3.05, 13.41], [-2.63, 4.57, 14.6], [2.64, 1.52, 15.45], [-0.0, 3.05, 16.74], [-0.0, 0.0, 17.97], [2.64, 1.53, 18.38], [3.96, 2.29, 31.18], [3.96, 0.77, 29.1], [3.96, 2.29, 26.94], [3.97, 0.76, 24.78], [-1.3, 2.29, 22.64], [3.97, 0.76, 20.56], [2.64, 0.0, 31.18], [0.0, 3.05, 29.1], [2.64, 0.0, 26.94], [0.01, 3.05, 24.76], [0.01, 4.55, 22.64], [0.01, 3.04, 20.27], [1.32, 2.29, 31.18], [1.32, 0.77, 29.1], [1.32, 2.29, 26.94], [1.34, 0.76, 24.78], [1.31, 2.29, 22.63], [1.32, 0.75, 20.57], [5.29, 0.0, 31.18], [2.64, 3.05, 29.1], [5.28, 0.0, 26.94], [2.65, 3.04, 24.78], [5.29, -0.0, 22.66], [2.66, 3.06, 20.58]], "largest_force_eV_per_A": 0.044}, "run_times": ["structure search with the learned potential PET-MAD and D3 (36 atoms): 102 s on 16 vCPUs (AMD EPYC).", "r²SCAN+rVV10 relaxation of a slab in our DFT code, 7 runs (12 to 36 atoms): 27 to 124 s each on 16 vCPUs (AMD EPYC, Intel Xeon).", "r²SCAN+rVV10 single point of a slab in our DFT code, 7 runs (12 to 36 atoms): 11 to 81 s each on 16 vCPUs (AMD EPYC, Intel Xeon)."]}